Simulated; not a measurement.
{"formula": "Nb6VMo5", "space_group": "Immm", "property": "electric field gradients and quadrupole couplings", "method": {"name": "r²SCAN", "program": "dft", "known_error": "In our tests on 74 crystals, none a known magnet or with a U, 83 quadrupole couplings lay typically 10% from the measured ones, but small ones can be far off, and in four salts with nearly degenerate d orbitals Fe's Mössbauer splittings were mostly 1.6 to 3 times too large."}, "notes": ["The gradients are for atoms at rest. Vzz is the tensor's principal value of largest size. A coupling is the size of eQVzz/h, for the isotope's tabulated quadrupole moment Q (Stone, IAEA, INDC(NDS)-0833, 2021). A site's number counts its element's sites in the structure's order.", "The gradients are those of the magnetic state, whose order, uneven filling of the orbitals or slight distortion can give a site a gradient or an asymmetry that the structure's symmetry forbids. Where it makes a site's atoms differ, the largest is given. An NQR line leaves out the hyperfine field of that order, which would split it.", "The remaining notes are on the crystal's structure and ground state.", "r²SCAN can give a metal moments that are too large, or that the real one lacks, and can choose the wrong order."], "caution": "Some of these results are doubtful; see the notes after them.", "values": {"sites": {"Nb1": {"Vzz_1e21_V_per_m2": 1.83, "asymmetry": 0.42, "Vzz_axis": "along a", "isotope": "93Nb", "quadrupole_coupling_size_MHz": 14.1, "highest_NQR_line_MHz": 2.32}, "Nb2": {"Vzz_1e21_V_per_m2": 1.04, "asymmetry": 0.44, "Vzz_axis": "along its bonds to Mo and V", "isotope": "93Nb", "quadrupole_coupling_size_MHz": 8.02, "highest_NQR_line_MHz": 1.32}, "V": {"Vzz_1e21_V_per_m2": 0.49, "asymmetry": 0.37, "isotope": "51V", "quadrupole_coupling_size_MHz": 0.615, "highest_NQR_line_MHz": 0.13}, "Mo1": {"Vzz_1e21_V_per_m2": 0.7, "asymmetry": 0.06, "isotope": "95Mo", "quadrupole_coupling_size_MHz": 0.374, "highest_NQR_line_MHz": 0.112}, "Mo2": {"Vzz_1e21_V_per_m2": -0.54, "asymmetry": 0.02, "isotope": "95Mo", "quadrupole_coupling_size_MHz": 0.285, "highest_NQR_line_MHz": 0.085}, "Mo3": {"Vzz_1e21_V_per_m2": -0.45, "asymmetry": 0.44, "isotope": "95Mo", "quadrupole_coupling_size_MHz": 0.237, "highest_NQR_line_MHz": 0.069}}}, "structure": {"cell": {"a": 4.545, "b": 6.422, "c": 13.662}, "sites": [["Nb", "4g", 0, 0.2516, 0], ["Nb", "8l", 0, 0.2492, 0.3325], ["V", "2b", 0, 0.5, 0.5], ["Mo", "2c", 0.5, 0.5, 0], ["Mo", "4i", 0, 0, 0.164], ["Mo", "4j", 0.5, 0, 0.3329]], "relaxed_in": "r²SCAN", "starting_structure": "a calculated one from the Alexandria database"}, "ground_state": {"method": "r²SCAN", "program": "dft", "energy_above_hull_meV_per_atom": 15, "magnetic_order": "antiferromagnetic"}, "notes_on_the_results": {"notes": ["At Nb2, a coarser mesh of k-points changes the gradient by 10%.", "By Löwdin's projections, Nb1's d orbitals hold 4.32 electrons, and dxy + dx²−y² − (dxz + dyz)/2 − dz² is +0.01, with z along the axis of Vzz; Nb2's d orbitals hold 4.29 electrons, and dxy + dx²−y² − (dxz + dyz)/2 − dz² is 0.00, with z along the axis of Vzz. These counts move charge from anions to cations, so they compare only between sites with like neighbours, and to about 0.03 electron. A positive imbalance makes Vzz more positive, but uneven p orbitals, which aren't counted, often outweigh it.", "At V, Mo1, Mo2 and Mo3, a coarser mesh of k-points may change the gradient by up to a quarter, or by 0.04 × 10²¹ V/m² where it is small.", "The remaining notes are on the crystal's structure and ground state.", "In its magnetic order, a distortion strains the crystal by up to 0.3%, which is averaged out in the structure that is given."]}, "run_times": {"this_property": ["r²SCAN single point with electric field gradients, 2 runs (24 atoms, spin-polarised): 2.4 min (525 k-points) and 2.4 min (288 k-points) on 16 vCPUs (AMD EPYC).", "r²SCAN single point (24 atoms, 288 k-points, spin-polarised): 2.2 min on 16 vCPUs (AMD EPYC).", "Together these used 1.9 vCPU-hours."]}}